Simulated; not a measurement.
{"formula": "Be2SnSiAs4", "space_group": "I-4", "property": "surface energy and band edges", "of": {"face": "(1 0 1)", "terminations": ["half a plane of Be, with As at 0.48 Å and Sn at 1.23 Å beneath it as cut", "half a plane of Be, with As at 0.75 Å beneath it as cut"]}, "method": {"name": "r²SCAN on a slab", "program": "dft"}, "notes": ["The cut leaves half of one plane on each side, and a face that ends in a whole plane can have very different values.", "The cut breaks 8.9 Be–As (2.26 to 2.29 Å) and 3.0 Sn–As (2.59 Å) bonds per nm², for the two new faces together.", "The slab's two sides differ, so its energy and stress are their means, and any pair of numbers is in the order of the terminations.", "The slab is bare and stoichiometric. A learned potential (PET-OMat) chose its cut.", "The values leave out spin–orbit coupling.", "The remaining notes are on the crystal's structure and ground state.", "With spin–orbit coupling a gap in r²SCAN is usually too narrow, so it needn't be nearer the real one than the gap without."], "caution": "Some of these results are doubtful; see the notes after them.", "structure": {"cell": {"a": 5.475, "c": 10.974}, "sites": [["Be", "2a", 0, 0, 0], ["Be", "2c", 0, 0.5, 0.25], ["Sn", "2b", 0, 0, 0.5], ["Si", "2d", 0, 0.5, 0.75], ["As", "8g", 0.2164, 0.23, 0.1322]], "relaxed_in": "r²SCAN", "starting_structure": "a calculated one from the Open Quantum Materials Database", "slab": {"atoms": 80, "thickness_A": 24.5, "surface_cell": {"a": 6.72, "b": 10.25, "gamma": 102.7}}}, "values": {"mean_surface_energy_J_per_m2": null, "ionisation_energy_eV": null, "electron_affinity_eV": null}, "ground_state": {"method": "r²SCAN", "program": "dft", "energy_above_hull_meV_per_atom": 14, "magnetic_order": "none"}, "notes_on_the_results": {"notes": ["As cut, the slab has an electric field inside, from a polar cut or from charge that passes between its sides, and it wasn't relaxed. Another termination of this face needn't have one. Such a field tilts a slab's levels, and makes its energy depend on its thickness. So its figures are unreliable, and none is given as a value.", "The remaining notes are on the crystal's structure and ground state.", "At its size, the gap in r²SCAN is typically 20 to 40% too narrow, by our tests, and can be under half the real one."], "on_the_method": {"known_error": "None applies, since it gives no value."}}, "run_times": {"this_property": ["The learned potential PET-OMat, first guess at the structure, which DFT may not use (8 atoms): 15 s on 4 vCPUs (AMD EPYC).", "The learned potential PET-OMat, screening and relaxations of candidate slabs, 3 runs (at most 128 atoms): from 62 s (1 face) to 6.0 min (14 faces) on 16 vCPUs, summing to 8.0 min.", "r²SCAN single point, 21 runs: from 17 s (16 atoms, 126 k-points) to 7.0 min (80 atoms, 54 k-points, cell with vacuum) on 16 vCPUs (AMD EPYC), summing to 31 min.", "r²SCAN single point, 8 runs: from 8 s (8 atoms, 63 k-points) to 31 s (24 atoms, 12 k-points, cell with vacuum) on 4 vCPUs (AMD EPYC), summing to 2.7 min.", "r²SCAN relaxation in a fixed cell, 7 runs (cell with vacuum): from 22 s (24 atoms, 9 k-points, 6 steps) to 2.8 min (64 atoms, 15 k-points, 8 steps) on 16 vCPUs (AMD EPYC), summing to 8.1 min.", "r²SCAN single point with band energies, 2 runs (cell with vacuum): 95 s (40 atoms, 25 k-points, bands at 20 k-points) and 2.6 min (64 atoms, 18 k-points, bands at 22 k-points) on 16 vCPUs (AMD EPYC).", "r²SCAN single point with band energies, 2 runs (8 atoms, bands at 1 k-point): 7 s (4×4×4 k-mesh) and 8 s (5×5×5 k-mesh) on 4 vCPUs (AMD EPYC).", "HSE06 single point with band energies (8 atoms, 5×5×5 k-mesh, bands at 4 k-points): 44 s on 16 vCPUs (AMD EPYC).", "HSE06 single point, 3 runs (cell with vacuum): from 6.5 min (24 atoms, 9 k-points) to 27 min (48 atoms, 6 k-points) on 16 vCPUs (AMD EPYC), summing to 50 min.", "Together these used 27 vCPU-hours.", "These runs were for 5 cuts of its faces together."]}}